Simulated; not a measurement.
{"material": "amorphous SiO₂/largely crystalline HfO₂ with an oxide layer of 50% Be and 50% La, at 3.6×10¹⁴ cations/cm²", "family": "thinner and thicker dipole layers between amorphous silica and largely crystalline hafnia", "design": {"dopant": "La", "codopant": "Be", "share": 50, "cations": 4}, "added_cations_1e14_per_cm2": {"Be": 1.81, "La": 1.81}, "method": "Learned potentials made this structure. NEP89 quenched the two films, and PET-MAD relaxed them, and then, with every mass set to 25 u, melted the middle of the stack at 5000 K, held it at 3200 K for 4.5 ps, cooled it to 1400 K in 9 ps and then to 100 K, and relaxed it. r²SCAN at 500 eV (PAW, Γ point, dipole correction) then relaxed it for up to 12 steps, towards 0.12 eV/Å. Atoms tagged 0 stayed where the potentials put them, and those tagged 2 moved as one body. The undoped stacks' and crystalline oxides' values were calculated beforehand in the DFT code, with the same PAW files. A threshold shift is the vacuum step of a blank, which is the same stack with a layer of HfO₂, less this stack's. The blank's layer has as many cations as this one. What HSE06 adds to the blank is taken from a blank with eight. No cell was tested for whether bonds still join the silica to the hafnia.", "check_against_measurements": "At this dose the method failed its check. With La, Al and Y, mean shifts from the blank were 0.165 V off, where predicting no shift gives 0.166, though the three came out in the measured order. From the stack with no layer, which wasn't the check's zero, they were 0.05 V off. The measured values were interpolated or scaled from other doses, and the other elements and quantities are unchecked at this one. No measured shift was compared for Be. Measured with La alone, in other stacks: −55 mV for each 10¹⁴/cm² (Suarez-Segovia et al., IEEE Electron Device Letters), and −0.35 V from a cap of unknown dose (Sato et al., VLSI Symposium 2008).", "limits": "There is no silicon channel, gate metal or fixed charge, and the layer was put at the interface by hand. The potentials have no explicit long-range electrostatics. PET-MAD's energies favour large dipoles more than r²SCAN's do, so it probably exaggerates differences between layers. The slab's free faces can set its gap. The melt's height is fixed by an assumed volume for each oxide, which the added thickness mostly repeats.", "note": "This is one small glass. Its step scatters from glass to glass by 0.6 to 1.2 V, depending on the layer, so only the mean of many is a prediction. A state's shares are as the DFT code divides it among the atoms, and another division would give other shares.", "zero_of_the_shifts": "The blank only adds HfO₂ to HfO₂, which should shift nothing, yet its vacuum step lies 0.21 ± 0.05 V from that of the stack with no layer, for an unknown cause. So the zero of these shifts is unsure by about that much, and those from the blank were mostly more negative than the measured ones.", "threshold_shift_of_all_cells_V": {"mean": -0.301, "standard_error": 0.077, "cells": 127, "mean_from_the_stack_with_no_layer": -0.089}, "r2SCAN": {"vacuum_step_hafnia_less_silica_eV": 0.068, "slab_gap_eV": 3.824, "highest_filled_state_shares": {"O": 0.95, "Si": 0.0, "Hf": 0.04, "Be": 0.0, "La": 0.0}, "lowest_empty_state_shares": {"O": 0.59, "Si": 0.4, "Hf": 0.0, "Be": 0.0, "La": 0.0}, "threshold_shift_V": -2.147, "largest_force_left_eV_per_angstrom": 0.101, "dopants": {"Be": {"effective_coordination_number": 2.94, "oxygen_bond_angstrom": 1.524, "share_of_its_oxygens_on_Si": 0.5, "share_of_its_oxygens_on_Hf": 0.5}, "La": {"effective_coordination_number": 5.2, "oxygen_bond_angstrom": 2.398, "share_of_its_oxygens_on_Si": 0.45, "share_of_its_oxygens_on_Hf": 0.73}}, "Si_O_Si_bridges": 40, "oxygens_on_one_Si": 15, "O_O_bonds": 0}, "structure_from_the_learned_potentials": {"cell_angstrom": [10.5, 10.5, 28.0], "elements": "O O O O O Si O Si O O O O Si O Si O Si O Si O O O O Si O Si Si Si O Si O O O Si O Si Si O Si Si O O Si O O Si O Si O O O O O O O Si Si O O O O Si O O O O O O Si O O Si O Hf O O O O Hf Hf O O Hf O O Hf O O Hf O Hf O O O O O Hf O Hf O O O O O O O Hf O O O Hf Hf Hf O O Hf O Hf Hf O O O Hf Hf Hf O O O O O O Hf Hf Hf O O Hf O O O O O O Hf Be O La O O Be La O O", "tags": "000101110101011001100000000101101110000000101101110011000101111110111101122221211211221121212222121122221221211221121212221111222112111211111212111111111", "positions_angstrom": [[1.98, 3.914, 8.132], [7.871, 2.614, 8.249], [5.545, 5.747, 6.754], [5.099, 7.881, 10.512], [4.013, 0.08, 6.173], [2.298, 2.206, 11.6], [3.771, 5.582, 10.248], [0.433, 4.863, 14.089], [9.98, 6.447, 5.372], [7.96, 3.636, 13.217], [4.756, 4.007, 8.521], [6.1, 0.706, 11.961], [0.583, 4.335, 8.861], [7.089, 9.62, 10.089], [2.446, 8.83, 12.169], [0.914, 9.46, 9.111], [7.845, 2.907, 6.634], [1.038, 5.104, 10.152], [2.052, 10.453, 9.714], [8.814, 4.104, 6.113], [8.344, 1.584, 5.799], [6.611, 7.559, 8.431], [1.002, 4.284, 5.718], [5.262, 9.753, 6.79], [1.362, 9.98, 6.597], [8.335, 0.04, 6.321], [10.143, 5.045, 6.212], [9.876, 2.33, 15.492], [5.351, 8.254, 6.166], [6.505, 6.566, 13.29], [0.981, 9.012, 12.74], [2.798, 0.661, 8.425], [9.762, 0.857, 14.922], [7.489, 0.227, 11.258], [2.962, 1.581, 12.938], [9.176, 7.733, 6.01], [5.084, 4.227, 6.952], [10.095, 8.07, 7.307], [2.203, 3.553, 6.544], [0.196, 9.522, 7.662], [6.27, 3.27, 6.384], [4.989, 9.603, 8.377], [3.165, 0.385, 14.06], [9.394, 0.018, 7.576], [8.405, 1.381, 10.506], [3.615, 4.152, 9.613], [2.123, 1.965, 6.239], [4.273, 6.739, 11.304], [8.169, 10.062, 12.597], [2.078, 4.973, 14.221], [6.756, 10.362, 6.661], [8.835, 9.25, 5.392], [2.92, 7.289, 11.969], [3.494, 9.502, 13.253], [10.26, 2.956, 9.034], [2.582, 0.539, 6.826], [6.294, 7.138, 6.883], [2.868, 9.523, 10.732], [7.734, 7.048, 6.202], [6.612, 5.801, 14.72], [8.53, 4.027, 10.635], [8.529, 4.673, 12.156], [5.176, 6.067, 12.455], [10.361, 6.072, 14.927], [1.512, 1.151, 10.662], [10.331, 5.324, 7.814], [3.399, 2.903, 10.542], [10.156, 5.044, 12.53], [8.733, 2.707, 9.643], [7.759, 6.1, 12.307], [3.7, 4.014, 6.135], [5.946, 8.707, 9.397], [6.956, 0.217, 15.379], [1.778, 7.36, 21.1], [5.276, 0.677, 22.628], [0.028, 0.991, 20.802], [5.275, 3.484, 22.566], [5.146, 4.972, 18.701], [8.779, 2.11, 21.096], [2.025, 1.021, 17.163], [3.672, 7.604, 16.953], [1.776, 0.678, 22.623], [3.621, 3.692, 18.468], [4.625, 0.611, 14.716], [5.279, 8.738, 22.574], [5.279, 7.362, 21.105], [5.19, 3.38, 14.149], [1.573, 10.056, 18.418], [3.529, 10.026, 22.2], [1.769, 7.576, 18.945], [0.03, 10.028, 22.198], [6.413, 8.144, 13.549], [3.527, 0.992, 20.808], [8.778, 5.925, 22.626], [5.273, 5.924, 22.628], [7.032, 8.77, 20.623], [0.119, 3.578, 18.487], [0.028, 6.244, 20.806], [6.962, 3.849, 14.945], [5.26, 7.769, 18.979], [1.776, 5.924, 22.621], [3.527, 6.245, 20.806], [1.774, 3.485, 22.561], [7.027, 6.245, 20.813], [0.211, 8.364, 16.538], [3.521, 3.514, 20.611], [0.025, 4.774, 22.19], [6.247, 0.062, 18.166], [0.027, 8.765, 20.62], [8.563, 3.124, 15.918], [6.88, 3.582, 18.485], [3.524, 4.774, 22.192], [5.276, 2.11, 21.099], [6.172, 2.888, 16.666], [4.128, 5.116, 16.295], [7.029, 10.028, 22.204], [5.22, 2.381, 18.988], [1.776, 2.109, 21.092], [7.233, 8.947, 18.467], [1.781, 8.736, 22.57], [8.776, 3.486, 22.564], [0.023, 3.516, 20.607], [3.553, 3.816, 15.018], [5.444, 6.514, 17.294], [10.453, 8.815, 18.446], [0.338, 2.283, 16.864], [7.026, 3.519, 20.613], [7.028, 0.995, 20.814], [8.779, 8.737, 22.578], [3.379, 2.55, 16.631], [9.978, 5.288, 17.797], [7.026, 4.775, 22.197], [5.527, 0.961, 16.638], [3.389, 8.818, 18.482], [7.339, 5.359, 17.61], [8.782, 0.678, 22.625], [6.248, 10.118, 13.672], [8.931, 9.985, 18.349], [2.01, 0.402, 15.173], [6.79, 7.907, 16.86], [1.893, 2.253, 18.933], [3.536, 8.768, 20.618], [1.921, 4.688, 18.207], [8.779, 7.364, 21.106], [0.749, 4.564, 11.507], [0.205, 3.325, 14.509], [9.891, 9.265, 14.38], [8.806, 7.382, 18.909], [8.73, 2.775, 18.924], [8.68, 6.056, 18.012], [1.521, 6.39, 16.643], [1.357, 3.359, 12.068], [3.797, 0.006, 17.367]]}, "structure_after_r2SCAN": {"cell_angstrom": [10.5, 10.5, 28.0], "elements": "O O O O O Si O Si O O O O Si O Si O Si O Si O O O O Si O Si Si Si O Si O O O Si O Si Si O Si Si O O Si O O Si O Si O O O O O O O Si Si O O O O Si O O O O O O Si O O Si O Hf O O O O Hf Hf O O Hf O O Hf O O Hf O Hf O O O O O Hf O Hf O O O O O O O Hf O O O Hf Hf Hf O O Hf O Hf Hf O O O Hf Hf Hf O O O O O O Hf Hf Hf O O Hf O O O O O O Hf Be O La O O Be La O O", "tags": "000101110101011001100000000101101110000000101101110011000101111110111101122221211211221121212222121122221221211221121212221111222112111211111212111111111", "positions_angstrom": [[1.98, 3.914, 8.132], [7.871, 2.614, 8.249], [5.545, 5.747, 6.754], [5.061, 7.895, 10.468], [4.013, 0.08, 6.173], [2.245, 2.219, 11.534], [3.747, 5.586, 10.188], [0.346, 5.009, 13.976], [9.98, 6.447, 5.372], [7.931, 3.715, 13.068], [4.756, 4.007, 8.521], [6.068, 0.774, 11.891], [0.583, 4.335, 8.861], [7.078, 9.646, 10.054], [2.405, 8.84, 12.089], [0.914, 9.46, 9.111], [7.845, 2.907, 6.634], [1.06, 5.142, 10.112], [2.035, 10.473, 9.705], [8.814, 4.104, 6.113], [8.344, 1.584, 5.799], [6.611, 7.559, 8.431], [1.002, 4.284, 5.718], [5.262, 9.753, 6.79], [1.362, 9.98, 6.597], [8.335, 0.04, 6.321], [10.143, 5.045, 6.212], [9.802, 2.438, 15.327], [5.351, 8.254, 6.166], [6.46, 6.65, 13.174], [0.916, 9.036, 12.561], [2.798, 0.661, 8.425], [9.692, 1.0, 14.685], [7.458, 0.269, 11.217], [2.909, 1.561, 12.843], [9.176, 7.733, 6.01], [5.084, 4.227, 6.952], [10.095, 8.07, 7.307], [2.203, 3.553, 6.544], [0.196, 9.522, 7.662], [6.27, 3.27, 6.384], [4.989, 9.603, 8.377], [3.101, 0.385, 13.977], [9.394, 0.018, 7.576], [8.403, 1.422, 10.501], [3.585, 4.147, 9.584], [2.123, 1.965, 6.239], [4.221, 6.752, 11.237], [8.122, 10.09, 12.54], [1.993, 5.114, 14.08], [6.756, 10.362, 6.661], [8.835, 9.25, 5.392], [2.85, 7.298, 11.862], [3.408, 9.467, 13.231], [10.26, 2.956, 9.034], [2.582, 0.539, 6.826], [6.294, 7.138, 6.883], [2.904, 9.587, 10.706], [7.734, 7.048, 6.202], [6.591, 5.885, 14.6], [8.496, 4.112, 10.521], [8.492, 4.774, 12.033], [5.123, 6.097, 12.389], [10.266, 6.243, 14.758], [1.438, 1.175, 10.601], [10.331, 5.324, 7.814], [3.384, 2.888, 10.499], [10.115, 5.134, 12.395], [8.726, 2.738, 9.633], [7.706, 6.193, 12.174], [3.7, 4.014, 6.135], [5.944, 8.713, 9.391], [6.901, 0.398, 15.273], [1.769, 7.485, 20.861], [5.267, 0.802, 22.389], [0.019, 1.115, 20.563], [5.266, 3.609, 22.327], [5.139, 5.098, 18.471], [8.77, 2.235, 20.856], [1.968, 1.134, 17.009], [3.68, 7.753, 16.705], [1.767, 0.802, 22.384], [3.623, 3.819, 18.243], [4.553, 0.654, 14.619], [5.27, 8.862, 22.335], [5.27, 7.486, 20.866], [5.118, 3.479, 13.935], [1.538, 10.181, 18.258], [3.52, 10.151, 21.961], [1.763, 7.691, 18.692], [0.02, 10.153, 21.959], [6.327, 8.22, 13.425], [3.518, 1.116, 20.569], [8.769, 6.05, 22.386], [5.264, 6.048, 22.389], [7.023, 8.894, 20.384], [0.103, 3.712, 18.265], [0.018, 6.368, 20.567], [6.891, 3.925, 14.77], [5.252, 7.868, 18.737], [1.767, 6.049, 22.382], [3.518, 6.369, 20.566], [1.765, 3.609, 22.322], [7.018, 6.37, 20.574], [0.229, 8.501, 16.327], [3.512, 3.639, 20.372], [0.016, 4.898, 21.951], [6.154, 0.139, 18.021], [0.018, 8.889, 20.381], [8.486, 3.222, 15.771], [6.886, 3.73, 18.257], [3.515, 4.899, 21.953], [5.267, 2.235, 20.86], [6.093, 3.044, 16.472], [4.089, 5.227, 16.068], [7.02, 10.152, 21.965], [5.206, 2.486, 18.728], [1.767, 2.234, 20.853], [7.213, 9.063, 18.226], [1.772, 8.86, 22.33], [8.767, 3.611, 22.325], [0.014, 3.64, 20.368], [3.496, 3.92, 14.822], [5.434, 6.63, 17.048], [10.427, 8.948, 18.23], [0.276, 2.36, 16.679], [7.017, 3.643, 20.374], [7.019, 1.12, 20.575], [8.77, 8.861, 22.338], [3.346, 2.639, 16.407], [9.976, 5.416, 17.574], [7.017, 4.9, 21.958], [5.444, 1.114, 16.54], [3.385, 8.928, 18.262], [7.339, 5.499, 17.394], [8.773, 0.803, 22.386], [6.204, 10.199, 13.616], [8.902, 10.103, 18.056], [1.913, 0.411, 15.045], [6.768, 8.036, 16.608], [1.879, 2.388, 18.713], [3.527, 8.893, 20.379], [1.918, 4.785, 17.93], [8.77, 7.488, 20.866], [0.759, 4.628, 11.467], [0.129, 3.475, 14.387], [9.886, 9.362, 14.255], [8.798, 7.506, 18.671], [8.721, 2.913, 18.697], [8.685, 6.197, 17.756], [1.544, 6.53, 16.426], [1.342, 3.397, 11.998], [3.734, 0.133, 17.198]]}, "run_times": ["melt and quench of 2 cells with the learned potential PET-MAD, 64 runs (153 atoms): 1,815 to 4,744 s each on 4 vCPUs (AMD EPYC, Intel Xeon).", "r²SCAN relaxation, 127 runs (153 atoms): 96 to 649 s each on 16 vCPUs (AMD EPYC, Intel Xeon).", "HSE06 single point, 4 runs (153 atoms): 370 to 755 s each on 16 vCPUs (AMD EPYC, Intel Xeon)."]}